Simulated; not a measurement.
{"formula": "GaS", "space_group": "P6_3/mmc", "property": "point defect", "of": {"defect": "P on S's site"}, "method": {"name": "DD-RSH-CAM supercell at one k-point, with the atoms held where r²SCAN+rVV10 left them after a search in PBEsol, and corrected for its size", "program": "VASP 6.6.1, with our DFT code for the band gap and the permittivities, and pydefect 0.10.1 for the correction", "known_error": "Four deep acceptors' levels were 0.4 to 1.2 eV deeper than measured."}, "notes": ["Charges from +1 to −1 were calculated, in a supercell of 56 atoms whose images lie 9.5 Å apart. There, at one mean-value k-point, away from Γ, VASP relaxed eight defect structures with PBEsol, and then, with r²SCAN+rVV10, the best at each charge that the defect held. A relaxation stops, often at its first step in the second functional, once it is predicted to gain under 4 meV more in the first or 8 meV in the second, and that gain is counted. One that runs out of steps may have up to 50 meV left. The size correction (after Kumagai and Oba) uses a static permittivity of 5.3 to 9.4 by axis.", "Only the nearest neighbours are listed, so longer bonds may be left out.", "The remaining notes are on the crystal's structure and ground state.", "The gap in r²SCAN+rVV10 is typically 20 to 30% too narrow, by our tests."], "caution": "Some of these results are doubtful; see the notes after them.", "structure": {"cell": {"a": 3.579, "c": 15.566}, "sites": [["Ga", "4f", "1/3", "2/3", 0.1717], ["S", "4f", "1/3", "2/3", 0.6029]], "relaxed_in": "r²SCAN+rVV10", "starting_structure": "a measured one from the Crystallography Open Database"}, "values": {"host_band_gap_eV": 2.69, "stable_charges": [0, -1], "further_charges_may_be_stable": true, "transition_levels": [{"charges": "0/-1", "above_valence_band_eV": 0.85, "below_conduction_band_eV": 1.84}]}, "ground_state": {"method": "r²SCAN+rVV10", "program": "our DFT code", "energy_above_hull_meV_per_atom": 0, "magnetic_order": "none"}, "notes_on_the_results": {"notes": ["VASP then ran DD-RSH-CAM on three of the defect's structures and on the perfect cell, with the atoms held. Those are the states that were stable in r²SCAN or might become so, and the hybrid hasn't tested any other charge. The valence-band top is the perfect cell's highest level, moved by r²SCAN's step from its k-point to the true top, and the gap of 2.7 eV is DD-RSH-CAM's by our DFT code. DD-RSH-CAM's share of exact exchange falls from 100% at short range to 17% at long range, which is the inverse of the crystal's electronic permittivity, and is half way between at 0.4 Å.", "A charge of +1 isn't counted, since its last carriers may belong to the host, and stay near the defect only in so small a cell. But it may be a real state of the defect.", "As the Fermi level rises through the gap, the defect's charge seems to go from +1 to 0, then −1. (+1/0) isn't settled, and came out 0.01 eV above the valence-band top and 2.68 eV below the conduction-band bottom. (0/−1) lies 0.85 eV above the valence-band top and 1.84 eV below the conduction-band bottom.", "Counting from the valence-band top, the study from r²SCAN+rVV10's energies, in HSE06's gap of 2.3 eV, has (0/−1) at 0.56 eV. That puts (0/−1) 1.77 eV below HSE06's conduction-band bottom.", "At a charge of −1, it has 3 Ga at 2.31 Å, where S had 3 Ga at 2.33 Å. At a charge of 0, with one unpaired electron and 45% of the atoms' spin on one P, it has 3 Ga at 2.31 Å, where S had 3 Ga at 2.33 Å. At a charge of +1, it has 3 Ga at 2.29 Å, where S had 3 Ga at 2.33 Å."]}, "run_times": {"this_property": ["Our DFT code, r²SCAN DFPT permittivity and Born charges with their ground state (8 atoms, 128 k-points, further k-points of its own for the field's response): 23 s on 16 vCPUs (AMD EPYC).", "Our DFT code, RPA@r²SCAN dielectric matrix at one q-point with its ground state (8 atoms, 9 k-points, 721 empty bands, 150 eV screening cutoff): 17 s on 16 vCPUs (AMD EPYC).", "Our DFT code, DD-RSH-CAM single point (8 atoms, 98 k-points): 24 s on 16 vCPUs (AMD EPYC).", "Our DFT code, DD-RSH-CAM's screened stand-in single point with band energies (8 atoms, 98 k-points, bands at 2 k-points): 44 s on 16 vCPUs (AMD EPYC).", "Our DFT code, r²SCAN single point, 2 runs (8 atoms): 5 s (98 k-points) and 7 s (363 k-points) on 4 vCPUs (AMD EPYC).", "Our DFT code, r²SCAN single point with band energies, 3 runs (8 atoms): from 6 s (98 k-points, bands at 8 k-points) to 8 s (98 k-points, bands at 53 k-points) on 4 vCPUs (AMD EPYC), summing to 21 s.", "Our DFT code, HSE06 single point with band energies (8 atoms, 98 k-points, bands at 2 k-points): 27 s on 16 vCPUs (AMD EPYC).", "Our DFT code, r²SCAN DFPT Γ-point phonons, permittivity and Born charges with their ground state (8 atoms, 128 k-points, further k-points of its own for the field's response): 23 s on 16 vCPUs (AMD EPYC).", "pydefect, finite-size charge corrections, 9 runs: 2 to 3 s each on 4 vCPUs (AMD EPYC), summing to 22 s.", "Its runs, timed or not, include those on the perfect crystal, and the semilocal search for the defect's structures."]}}